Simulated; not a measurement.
{"fragment": "Al(EtCp)Cl2", "formula": "AlC7H9Cl2", "abbreviations": {"EtCp": "ethylcyclopentadienyl, C7H9"}, "face": "NiAl(100)", "about": "Part of a network of reactions for the thermal atomic layer deposition of NiAl on itself. The slab was cut from the crystal at rev-vdW-DF2's lattice (a = 2.881 Å), and is 8.6 Å thick, with its lowest 57% of atoms held and Al outermost. In rev-vdW-DF2 its surface energy is 26% above that of the lowest face that was tried, (110), at chemical potentials midway between those of the film's equilibria with its two neighbouring solids. In rev-vdW-DF2's tests of this slab with Cl, CO and an adatom, a finer k-mesh than the energies' moved an energy of adsorption by up to 0.02 eV (1.4%), a wider cell (where the site was the same) by 0.007 eV (0.4%), and more held layers by 0.03 eV (1.9%), where the percentages are of those energies' mean size.", "method": "Plane-wave PAW DFT. rev-vdW-DF2 made the structures and vibrations, from starts that learned potentials proposed, and r²SCAN+rVV10, optB88-vdW and RPBE are single points on those structures. optB88-vdW is close kin to rev-vdW-DF2, so their agreement shows little, and RPBE has no dispersion, so it binds large fragments too weakly. A star marks what is adsorbed. Each fragment is alone in its cell on a clean face, where a film that grows is crowded and rough. Energies are electronic, with no zero-point energy unless they say so. The slab is Al72Ni54, with its lowest 72 atoms held, in a cell of 1.49 nm² by 27.5 Å, with a dipole correction. Its k-mesh is 2×2 shifted for structures and 3×3 shifted for energies, which are extrapolated from a Gaussian smearing of 0.2 eV. Each energy had a search for lower electronic states. rev-vdW-DF2's also tested for a magnet, and the other methods have spin only where it found one. Free molecules and solids were relaxed in rev-vdW-DF2 too, in cells and meshes of their own, and each method has one cutoff for them and the slab. Atoms count as bonded within 1.22 times the sum of their covalent radii plus 0.1 Å, and hollows of different stacking aren't told apart. Wavenumbers are with the slab held still, so by the reduced mass the stretch of a bond to one of its atoms is too low, by up to about half where that atom is much the lighter.", "search": "The learned potential PET-MAD relaxed 112 starts, which were made by docking it at random sites. It then tried 96 changes to the lowest. Another learned potential relaxed 144 more starts. DFT relaxed 4 of the proposed structures.", "known_errors": ["Against 9 binding energies of H, O and small molecules on Ru, Rh and Ir, derived from measurements, the mean absolute error was 0.33 eV (29% of the mean size) in rev-vdW-DF2, 0.49 (43%) in r²SCAN+rVV10, 0.33 (29%) in optB88-vdW and 0.29 (25%) in RPBE. In rev-vdW-DF2, all of them were too strong. RPBE's error is mostly that of NH₃ and two alkanes, which it binds too weakly or not at all. In rev-vdW-DF2, 7 differences between them of over 0.2 eV (0.61 on average) were 25% off, and 100% had the right sign. So rev-vdW-DF2 missed our pass mark (0.2 eV and 25%, with differences under 50% off and 85% right in sign). Trends between faces are barely tested. No measured case had a halogen, a precursor or a large ligand, or was on Mo or a compound.", "In all 26 whole reactions that were checked against tabulated enthalpies (of metal halides, carbonyls and RuO₄), all four methods put the way from the gaseous precursor to the film too far uphill, by a mean 1.6 to 1.9 eV a molecule (47% to 57% of the mean size). Their spread doesn't show this error, and how it's shared among the steps is unknown.", "A random 75 early fragments were searched again, about three times as hard and from another seed. In rev-vdW-DF2 that found a state over 0.1 eV lower (3% of a mean formation energy) in 6 of them, by at most 0.8 eV. The larger ones among them had had about 50 to 65 starts on PET-MAD, where later ones have 112."], "first_starts_that_became_something_else_on_PET-MAD": {"Al(EtCp)* + 2 Cl*": 38, "Al(EtCp)Cl* + Cl*": 9, "Al(CH3CH2C(CH)CHCHCH)Cl2*": 1}, "adsorption_energy_eV": {"reaction": "Al(EtCp)Cl2(g) → Al(EtCp)Cl2*", "rev-vdW-DF2": -3.32, "r²SCAN+rVV10": -3.52, "optB88-vdW": -3.4, "RPBE": -1.61, "range": "1.91 eV, 64% of their mean size (0.20 eV without RPBE)", "signs": "agree"}, "formation_energy_eV": {"reaction": "Al(solid) + 7 CH4(g) + 2 HCl(g) → Al(EtCp)Cl2* + 10.5 H2(g)", "rev-vdW-DF2": 1.4, "r²SCAN+rVV10": 1.92, "optB88-vdW": 1.09, "RPBE": 4.3, "range": "3.21 eV, 147% of their mean size (0.83 eV without RPBE)", "signs": "agree"}, "desorption": {"about": "Whole, by detailed balance with an ideal gas, assuming that every collision sticks with no barrier, on 15 sites a nm². It may react sooner. The adsorbate's atoms vibrate harmonically on a rigid slab, with imaginary modes and those under 50 cm⁻¹ raised to that, which understates the entropy of what is loosely bound.", "°C": [200, 300, 400], "rev-vdW-DF2_zero_point_change_on_adsorbing_eV": -0.08, "free_energy_of_adsorption_at_10_Pa_eV": {"rev-vdW-DF2": [-1.94, -1.65, -1.36], "r²SCAN+rVV10": [-2.14, -1.85, -1.56], "optB88-vdW": [-2.02, -1.72, -1.43], "RPBE": [-0.23, 0.06, 0.36]}, "log10_rate_constant_per_s": {"rev-vdW-DF2": [-16.9, -10.8, -6.5], "r²SCAN+rVV10": [-19.1, -12.5, -8.0], "optB88-vdW": [-17.7, -11.4, -7.0], "RPBE": [1.3, 4.3, 6.4], "range": [20.4, 16.8, 14.4], "range_without_RPBE": [2.2, 1.7, 1.5]}}, "in_rev-vdW-DF2": {"bonded": "Al to 2 Al; C to 1 Al (×4); Cl to 1 Al", "bonds_to_the_slab_Å": {"Al1–Al(s)": [2.58, 2.76], "C10–Al(s)": [2.09], "C12–Al(s)": [2.16], "C14–Al(s)": [2.04], "C16–Al(s)": [2.41], "Cl18–Al(s)": [2.37]}, "own_bonds_Å": {"C2–C6": 1.52, "C6–C9": 1.49, "C9–C10": 1.47, "Al1–C12": 2.32, "C10–C12": 1.56, "C12–C14": 1.59, "C9–C16": 1.39, "C14–C16": 1.51, "Al1–Cl18": 2.37, "Al1–Cl19": 2.15}, "bader_charge_e": -2.74, "bader_charges_e": {"Al1": 1.14, "C2": 0.02, "C6": 0.04, "C9": -0.06, "C10": -0.54, "C12": -0.79, "C14": -0.56, "C16": -0.32, "Cl18": -0.88, "Cl19": -0.81}, "work_function_eV": {"clean": 4.24, "with_it": 4.22}, "largest_move_of_a_slab_atom_Å": 0.11, "wavenumbers_cm-1": "48 63 68 81 85 108 129 145 158 172 190 199 215 234 290 302 326 393 450 482 534 565 594 697 741 771 796 866 879 930 956 983 998 1038 1049 1093 1120 1159 1198 1233 1235 1263 1343 1364 1381 1441 1445 1483 2771 2815 2917 2925 2928 2967 2990 3019 3072", "poses_and_their_eV_above_it_on_the_structures_mesh": [["Al to 2 Al; C to 1 Al (×4); Cl to 1 Al", 0.0], ["Al to 1 Al; C to 1 Al (×4); Cl to 1 Al", 0.04], ["Al to 4 Al and 1 Ni; C to 1 Al (×4); Cl to 1 Al (×2)", 0.16], ["Al to 4 Al and 1 Ni; C to 1 Al (×4); Cl to 1 Al (×2)", 0.2]], "structure_Å": "Al1 0.00 0.00 2.18; C2 6.76 0.42 3.52; H3 7.44 1.16 3.98; H4 7.30 -0.03 2.67; H5 6.58 -0.37 4.26; C6 5.46 1.09 3.07; H7 4.96 1.55 3.94; H8 5.68 1.94 2.40; C9 4.46 0.20 2.42; C10 3.14 0.68 1.99; H11 2.74 1.51 2.59; C12 2.24 -0.58 1.94; H13 1.79 -0.70 2.95; C14 3.25 -1.81 1.86; H15 2.98 -2.58 2.60; C16 4.57 -1.17 2.21; H17 5.41 -1.76 2.57; Cl18 -0.64 -2.28 2.33; Cl19 -0.09 0.63 4.24; Al(s) -0.62 1.33 0.06; Al(s) 1.45 -0.66 -0.07; Al(s) 3.39 1.38 0.03; Al(s) 3.38 -2.69 0.02; Al(s) 5.45 -0.68 0.02; Al(s) -0.61 -2.69 0.00"}, "notes_on_the_results": {"doubts": ["It has a ring that lies on the slab, and holds its Al by only one carbon, so it's well on the way to splitting."]}, "run_times": ["a search for a fragment's poses with the learned potential PET-MAD (145 atoms): 1,385 s on 16 vCPUs (AMD EPYC).", "relaxations with a learned potential, and not DFT (145 atoms): 31 s on one shared H100.", "rev-vdW-DF2 relaxation of a slab, 5 runs (126 to 145 atoms): 69 to 281 s each on 16 vCPUs (AMD EPYC, Intel Xeon).", "rev-vdW-DF2 single point on a slab, with a search for lower electronic states, 4 runs (126 to 145 atoms): 41 to 1,130 s each on 16 vCPUs (AMD EPYC, Intel Xeon).", "r²SCAN+rVV10 single point on a slab, with a search for lower electronic states, 2 runs (126 to 145 atoms): 311 to 588 s each on 16 vCPUs (Intel Xeon).", "optB88-vdW single point on a slab, with a search for lower electronic states, 2 runs (126 to 145 atoms): 196 to 259 s each on 16 vCPUs (Intel Xeon).", "RPBE single point on a slab, with a search for lower electronic states, 2 runs (126 to 145 atoms): 70 to 196 s each on 16 vCPUs (AMD EPYC, Intel Xeon).", "rev-vdW-DF2 force constants of an adsorbate by finite differences in the DFT code, 4 runs (145 atoms): 952 to 3,351 s each on 16 vCPUs (AMD EPYC, Intel Xeon)."]}